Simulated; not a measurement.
{"formula": "SrAg3Ge2", "space_group": "C2/m", "property": "relaxed structure and formation energy", "method": {"name": "r²SCAN", "program": "dft", "known_error": "On alloys and other crystals with few anions or none in our tests, it missed measured formation enthalpies by 0.05 eV per atom and volumes by 1.5% on average. Its competing phases and elements may have used any of our builds. Put on one zero, their energies agreed within 0.13 meV per atom in nine of ten, but about one magnetic run in fifty ended in another state."}, "notes": ["A learned potential took the relaxation's first steps, and DFT finished it. No distortion of lower symmetry was looked for, except any that an order of spins or orbitals brings, so the crystal may be unstable against one.", "The hull is built from a list of measured and predicted phases of these elements, in the same method. Most of those were relaxed by a learned potential and then loosely by DFT, which in a few left the potential's cell as it was.", "In our tests the cohesive energies of 22 transition metals missed by 0.4 eV per atom on average, and a compound carries its elements' errors in proportion.", "The states at the Fermi level are averaged over about 0.1 eV.", "A label such as Ag1 counts that element's sites, in the structure's order.", "The formation energy is relative to fcc Sr (ferromagnetic in r²SCAN, unlike the real metal; the moments lower that metal by about 8 meV per Sr atom), fcc Ag and diamond Ge.", "Our list of phases has no other structure of this formula, so none was compared."], "values": {"formation_energy_eV_per_atom": -0.226, "energy_above_hull_meV_per_atom": 76, "cohesive_energy_eV_per_atom": 3.25, "band_gap_eV": 0.0, "states_at_fermi_level_per_eV_per_atom": 0.47, "unenhanced_sommerfeld_coefficient_mJ_per_K2_per_mol_of_atoms": 1.12, "density_g_per_cm3": 7.26, "volume_Å3_per_atom": 21.21, "magnetic_order": "none", "dimensions_of_bonding": 3, "is_polar": false, "nearest_neighbours_Å": {"Ge–Ge": 2.41, "Ag–Ge": 2.61, "Sr–Ge": 3.28}, "neighbours": {"Sr": "7 Ge at 3.28 to 3.39 Å and 8 Ag at 3.52 to 3.78 Å", "Ag1": "3 Ge (2 at 2.65 and 1 at 2.68 Å), 7 Ag at 2.88 to 3.11 Å and 2 Sr at 3.54 and 3.60 Å", "Ag2": "4 Ge (1 at 2.66, 1 at 2.68 and 2 at 2.88 Å), 5 Ag (1 at 2.83, 2 at 2.92 and 2 at 3.05 Å) and 3 Sr (2 at 3.52 and 1 at 3.65 Å)", "Ag3": "3 Ge (1 at 2.61 and 2 at 2.67 Å), 6 Ag at 2.83 to 3.27 Å and 3 Sr (2 at 3.52 and 1 at 3.78 Å) [1 more Ge at 3.75 Å]", "Ge1": "6 Ag at 2.66 to 2.88 Å and 3 Sr (2 at 3.28 and 1 at 3.33 Å)", "Ge2": "1 Ge at 2.41 Å, 4 Ag (1 at 2.61, 2 at 2.65 and 1 at 2.68 Å) and 4 Sr (2 at 3.37 and 2 at 3.39 Å)"}, "lowest_mixture_of_other_formulas": [{"formula": "SrAg2Ge2", "space_group": "I4/mmm", "share_of_atoms": 0.833, "formation_energy_eV_per_atom": -0.362, "structure_is_from": "the Materials Project"}, {"formula": "Ag", "share_of_atoms": 0.167}], "energy_above_that_mixture_meV_per_atom": 76}, "structure": {"cell": {"a": 16.424, "b": 4.33, "c": 7.894, "beta": 114.94}, "sites": [["Sr", "4i", 0.1507, 0, 0.0687], ["Ag", "4i", 0.0427, 0, 0.3736], ["Ag", "4i", 0.3158, 0, 0.5559], ["Ag", "4i", 0.404, 0, 0.3153], ["Ge", "4i", 0.1928, 0, 0.692], ["Ge", "4i", 0.4816, 0, 0.835]], "relaxed_in": "r²SCAN", "before_relaxation": {"source": "a calculated one from the Alexandria database", "space_group": "C2/m", "cell": {"a": 16.689, "b": 4.39, "c": 7.892, "beta": 115.56}, "sites": [["Sr", "4i", 0.1501, 0, 0.0704], ["Ag", "4i", 0.0421, 0, 0.3739], ["Ag", "4i", 0.3151, 0, 0.5551], ["Ag", "4i", 0.4018, 0, 0.3101], ["Ge", "4i", 0.1941, 0, 0.6954], ["Ge", "4i", 0.4815, 0, 0.8324]]}}, "notes_on_the_results": {"notes": ["No lower state came from starting with parallel or opposed spins."]}, "run_times": {"relaxation_and_ground_state": ["The learned potential PET-MAD, first guess at the structure, which DFT may not use (12 atoms): 18 s on 4 vCPUs (AMD EPYC).", "r²SCAN single point, 3 runs (12 atoms): from 10 s (128 k-points, light settings) to 24 s (48 k-points, spin-polarised) on 4 vCPUs, summing to 46 s.", "r²SCAN single point, 9 runs: from 8 s (12 atoms, 135 k-points, spin-polarised, light settings) to 32 s (24 atoms, 64 k-points, spin-polarised, light settings) on 16 vCPUs (AMD EPYC), summing to 2.5 min.", "r²SCAN relaxation (12 atoms, 160 k-points, 6 steps): 15 s on 16 vCPUs (AMD EPYC).", "r²SCAN single point with band energies (12 atoms, 200 k-points, bands at 282 k-points): 17 s on 16 vCPUs (AMD EPYC).", "Together these used 53 vCPU-minutes."]}}